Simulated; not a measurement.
{"formula": "AgBSe2", "space_group": "Cm", "property": "Bader charges", "method": {"name": "r²SCAN+rVV10, with Bader's analysis of the density", "program": "our DFT code", "known_error": "In our tests on over 100 crystals, our DFT code's and VASP's mean charges of an element differed by 0.01 e in the median, and by about 0.3 e at most, in perchlorates, where our DFT code's match a calculation with all the electrons."}, "notes": ["Sites are numbered by element in the order of the structure's list, and are given only where an element's atoms differ by 0.05 e or more.", "A Bader charge is not an oxidation state: in a salt it's usually smaller, and in an alloy it also counts how the atoms share the space.", "Our own script averages the atoms' charges, and gives any maximum of the density on a bond between two like atoms of a non-metal or metalloid to those atoms.", "The remaining notes are on the crystal's structure and ground state.", "r²SCAN+rVV10 puts Cu's and Ag's filled d levels too high, so such a compound's gap is typically 0.6 to 1.1 eV too narrow, and can close."], "caution": "The crystal's structure or ground state is in some doubt; see the notes after the results.", "values": {"mean_charges_e": {"Ag": 0.36, "B": 0.83, "Se": -0.6}, "charges_of_unlike_sites_e": {"Se1": -0.64, "Se2": -0.6, "Se3": -0.58}, "mean_basin_volumes_Å3": {"Ag": 23.3, "B": 7.5, "Se": 31.3}}, "structure": {"cell": {"a": 8.932, "b": 10.663, "c": 4.495, "beta": 119.1}, "sites": [["Ag", "4b", 0, 0.2708, 0], ["B", "4b", 0.1223, 0.112, 0.7381], ["Se", "2a", 0.2894, 0, 0.1037], ["Se", "2a", 0.9365, 0, 0.4234], ["Se", "4b", 0.1708, 0.2839, 0.6652]], "relaxed_in": "r²SCAN+rVV10", "starting_structure": "a calculated one from the Alexandria database"}, "ground_state": {"method": "r²SCAN+rVV10", "program": "our DFT code", "energy_above_hull_meV_per_atom": 122, "magnetic_order": "none"}, "notes_on_the_results": {"notes": ["The remaining notes are on the crystal's structure and ground state.", "Another structure of this formula, one built by analogy with a form of CuBSe₂, in space group I-42d, lies 76 meV per atom below the crystal."]}, "run_times": {"this_property": ["Our DFT code, r²SCAN+rVV10 single point with Bader charges (8 atoms, 216 k-points): 37 s on 4 vCPUs (AMD EPYC)."]}}